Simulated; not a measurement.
{"material": "amorphous SiO₂/largely crystalline HfO₂ with an oxide layer of 50% Ce and 50% Gd, at 10.9×10¹⁴ cations/cm²", "family": "thinner and thicker dipole layers between amorphous silica and largely crystalline hafnia", "design": {"dopant": "Ce", "codopant": "Gd", "share": 50, "cations": 12}, "added_cations_1e14_per_cm2": {"Ce": 5.44, "Gd": 5.44}, "method": "Learned potentials made this structure. NEP89 quenched the two films, and PET-MAD relaxed them, and then, with every mass set to 25 u, melted the middle of the stack at 5000 K, held it at 3200 K for 4.5 ps, cooled it to 1400 K in 9 ps and then to 100 K, and relaxed it. r²SCAN in VASP at 420 eV (PAW, Γ point, dipole correction) then relaxed it for up to 12 steps, towards 0.12 eV/Å. Atoms tagged 0 stayed where the potentials put them, and those tagged 2 moved as one body. A threshold shift is the vacuum step of a blank, which is the same stack with a layer of HfO₂, less this stack's. The learned potential is poor for open 4f shells, so it melted Y in place of Gd, and only the DFT relaxation tells the two apart. There Gd is trivalent, with its 4f electrons held in the core, so their levels are left out of the gap. Our DFT code has no PAW file of Eu, Gd or Yb with 4f in the core, so VASP calculated these cells. The undoped ones are our DFT code's. The blank's layer has as many cations as this one. What HSE06 adds to the blank is taken from a blank with eight. No cell was tested for whether bonds still join the silica to the hafnia.", "check_against_measurements": "At this dose the method failed its check. With La, Al and Y, mean shifts from the blank were 0.37 V off, where predicting no shift gives 0.29, though the three came out in the measured order. From the stack with no layer, which wasn't the check's zero, they were 0.20 V off. The measured values were interpolated or scaled from other doses, and the other elements and quantities are unchecked at this one. No measured shift was compared for Ce. Measured with Gd alone, in other stacks: about −0.35 V from a cap of unknown dose, though +0.11 V without the gate's silicon overlayer (Caraveo-Frescas et al., Applied Physics Letters, 2012).", "limits": "There is no silicon channel, gate metal or fixed charge, and the layer was put at the interface by hand. The potentials have no explicit long-range electrostatics. PET-MAD's energies favour large dipoles more than r²SCAN's do, so it probably exaggerates differences between layers. The slab's free faces can set its gap. The melt's height is fixed by an assumed volume for each oxide, which the added thickness mostly repeats.", "note": "This is one small glass. Its step scatters from glass to glass by 0.6 to 1.2 V, depending on the layer, so only the mean of many is a prediction. A state's shares are of its weight inside VASP's PAW spheres, and another division would give other shares.", "zero_of_the_shifts": "The blank only adds HfO₂ to HfO₂, which should shift nothing, yet its vacuum step lies 0.41 ± 0.05 V from that of the stack with no layer, for an unknown cause. So the zero of these shifts is unsure by about that much, and those from the blank were mostly more negative than the measured ones.", "threshold_shift_of_all_cells_V": {"mean": -0.702, "standard_error": 0.07, "cells": 125, "mean_from_the_stack_with_no_layer": -0.285}, "r2SCAN": {"vacuum_step_hafnia_less_silica_eV": -0.114, "slab_gap_eV": 0.339, "highest_filled_state_shares": {"Si": 0.01, "O": 0.92, "Hf": 0.03, "Ce": 0.01, "Gd": 0.04}, "lowest_empty_state_shares": {"Si": 0.0, "O": 0.0, "Hf": 0.0, "Ce": 1.0, "Gd": 0.0}, "threshold_shift_V": -2.469, "largest_force_left_eV_per_angstrom": 0.122, "dopants": {"Ce": {"effective_coordination_number": 4.49, "oxygen_bond_angstrom": 2.183, "share_of_its_oxygens_on_Si": 0.42, "share_of_its_oxygens_on_Hf": 0.42}, "Gd": {"effective_coordination_number": 5.37, "oxygen_bond_angstrom": 2.275, "share_of_its_oxygens_on_Si": 0.3, "share_of_its_oxygens_on_Hf": 0.63}}, "Si_O_Si_bridges": 38, "oxygens_on_one_Si": 20, "O_O_bonds": 0}, "structure_from_the_learned_potentials": {"cell_angstrom": [10.5, 10.5, 31.0], "elements": "Si O O O O O Si O O O O O Si Si O Si O O O Si O O O Si O Si Si Si O O Si Si O Si Si Si O O O Si Si O Si O O Si O O O O O Si O Si O O O O Si O Si O Si O O O O O O O O O O O O O O O Hf Hf O O O O O Hf Hf Hf Hf O O O O O O O Hf O Hf Hf O Hf O Hf Hf O O O O O Hf O O O O O O Hf O O O Hf O O Hf Hf O Hf O O Hf O Hf Hf O Hf O O O O O O Hf Hf Ce Gd Ce O O O Ce Gd O Ce O Gd Ce O O O Ce O O O O O Gd Gd O O Gd O O O O O O", "tags": "110111110011111110000100100001110110001000001000001010101010001011100111111222121221212111212211212222212221112112122112121111122212212211122211111111111111111111111111111111111", "positions_angstrom": [[1.78, 3.192, 13.153], [4.409, 7.055, 10.144], [5.498, 1.942, 7.811], [3.336, 9.431, 9.809], [6.674, 2.149, 17.981], [9.943, 6.567, 11.101], [0.88, 7.156, 10.678], [4.128, 4.492, 9.982], [8.62, 5.064, 6.712], [3.021, 6.167, 8.018], [5.391, 2.68, 11.674], [5.21, 9.428, 11.613], [4.655, 8.657, 10.296], [9.864, 2.578, 11.431], [1.241, 8.385, 11.645], [1.097, 7.31, 17.313], [4.466, 1.494, 16.158], [2.45, 4.68, 5.809], [6.457, 4.384, 8.041], [3.416, 8.642, 6.273], [3.221, 0.674, 7.452], [8.293, 5.748, 9.258], [1.993, 8.897, 7.069], [6.089, 3.212, 6.989], [4.066, 9.244, 15.165], [8.752, 9.887, 7.334], [2.376, 6.126, 6.503], [6.188, 8.374, 7.824], [5.011, 3.895, 5.986], [3.754, 1.796, 9.941], [3.375, 5.903, 9.638], [7.915, 10.121, 13.712], [9.232, 0.253, 6.034], [8.897, 5.377, 10.751], [3.876, 8.37, 16.474], [0.744, 7.982, 7.595], [3.233, 3.182, 7.804], [9.786, 8.64, 7.506], [0.853, 7.789, 9.173], [7.53, 5.58, 7.828], [8.826, 3.444, 6.613], [0.48, 1.343, 7.652], [0.002, 1.269, 6.092], [3.533, 9.895, 5.242], [6.568, 0.635, 13.531], [3.462, 3.5, 6.205], [7.404, 2.807, 6.142], [4.726, 8.61, 7.206], [8.807, 0.345, 8.653], [3.287, 2.171, 5.298], [0.21, 2.18, 15.843], [3.953, 1.818, 8.353], [7.235, 5.95, 17.921], [2.821, 0.724, 5.845], [8.334, 2.149, 11.735], [9.991, 2.781, 5.685], [9.859, 4.041, 10.746], [9.069, 2.975, 8.155], [9.355, 1.467, 15.361], [6.768, 6.92, 7.406], [9.789, 1.638, 8.712], [0.836, 6.633, 6.665], [4.034, 3.164, 10.936], [7.237, 9.408, 7.16], [7.672, 8.878, 14.696], [10.435, 1.614, 10.182], [7.764, 5.132, 11.862], [3.229, 7.18, 5.592], [1.272, 0.677, 5.331], [2.022, 5.995, 10.524], [2.515, 7.438, 16.476], [6.049, 8.859, 9.367], [3.598, 5.624, 22.058], [8.634, 3.833, 20.156], [0.843, 5.314, 21.8], [10.048, 5.435, 25.708], [1.991, 5.441, 25.748], [7.559, 3.693, 23.94], [9.742, 10.149, 18.136], [0.843, 0.185, 25.328], [1.159, 0.072, 20.273], [10.085, 3.685, 23.751], [1.992, 8.934, 25.748], [8.889, 7.156, 20.173], [4.793, 5.447, 25.689], [10.223, 0.343, 21.657], [3.423, 8.94, 24.213], [2.161, 5.555, 20.296], [5.213, 6.108, 18.34], [2.719, 3.369, 11.807], [4.794, 1.946, 25.691], [3.818, 6.829, 19.771], [10.085, 7.187, 23.752], [4.834, 7.192, 23.731], [9.201, 4.019, 17.249], [10.312, 6.91, 16.387], [8.676, 5.443, 24.236], [6.299, 10.383, 19.749], [8.676, 1.943, 24.235], [0.843, 7.188, 25.33], [7.561, 7.195, 23.94], [6.084, 0.195, 25.323], [4.793, 8.944, 25.687], [2.309, 1.986, 20.271], [0.845, 3.686, 25.33], [2.305, 0.187, 23.93], [4.833, 3.69, 23.735], [3.331, 3.818, 20.131], [0.913, 2.072, 21.785], [6.185, 1.918, 21.408], [6.086, 3.694, 25.323], [8.879, 5.427, 22.12], [3.727, 8.959, 21.88], [7.233, 5.444, 25.752], [8.183, 8.834, 18.138], [2.308, 3.69, 23.933], [10.048, 8.943, 25.707], [7.588, 8.839, 20.287], [5.225, 7.443, 16.786], [1.995, 1.936, 25.747], [8.921, 1.877, 22.019], [6.086, 7.194, 25.32], [6.299, 8.939, 21.873], [3.769, 0.503, 19.948], [4.969, 7.245, 21.598], [0.438, 3.074, 17.837], [9.196, 8.942, 22.096], [3.424, 1.939, 24.216], [7.236, 1.946, 25.758], [7.557, 0.196, 23.941], [7.602, 5.553, 20.345], [7.233, 8.946, 25.753], [3.424, 5.442, 24.215], [5.073, 0.194, 21.534], [2.305, 7.19, 23.928], [8.675, 8.945, 24.234], [1.385, 7.592, 20.909], [0.852, 3.75, 19.794], [6.278, 5.635, 21.898], [4.832, 0.193, 23.734], [10.053, 1.936, 25.704], [10.084, 0.183, 23.748], [10.193, 7.089, 21.705], [10.131, 3.683, 21.546], [6.98, 3.575, 13.228], [2.546, 8.985, 19.703], [6.716, 0.428, 11.196], [9.853, 1.593, 18.68], [7.981, 5.609, 15.279], [3.781, 9.288, 17.833], [7.861, 7.446, 16.325], [4.312, 0.61, 14.227], [8.948, 10.37, 20.088], [5.019, 3.764, 21.487], [8.924, 0.391, 16.507], [7.77, 1.824, 19.828], [7.106, 3.854, 16.776], [8.085, 9.74, 12.103], [2.859, 0.326, 12.534], [1.432, 4.378, 16.65], [1.818, 10.355, 11.052], [3.63, 1.86, 22.054], [6.268, 7.275, 19.902], [0.511, 2.26, 12.53], [5.982, 4.511, 19.61], [9.25, 0.498, 14.039], [4.906, 0.68, 18.049], [10.244, 4.853, 15.36], [1.065, 4.514, 13.676], [0.805, 8.834, 17.963], [3.294, 3.32, 16.219], [8.338, 2.738, 14.979], [5.695, 3.698, 14.667], [1.402, 6.35, 18.586], [2.316, 2.118, 18.169], [4.824, 4.587, 17.167], [2.759, 2.474, 14.221]]}, "structure_after_r2SCAN": {"cell_angstrom": [10.5, 10.5, 31.0], "elements": "Si O O O O O Si O O O O O Si Si O Si O O O Si O O O Si O Si Si Si O O Si Si O Si Si Si O O O Si Si O Si O O Si O O O O O Si O Si O O O O Si O Si O Si O O O O O O O O O O O O O O O Hf Hf O O O O O Hf Hf Hf Hf O O O O O O O Hf O Hf Hf O Hf O Hf Hf O O O O O Hf O O O O O O Hf O O O Hf O O Hf Hf O Hf O O Hf O Hf Hf O Hf O O O O O O Hf Hf Ce Gd Ce O O O Ce Gd O Ce O Gd Ce O O O Ce O O O O O Gd Gd O O Gd O O O O O O", "tags": "110111110011111110000100100001110110001000001000001010101010001011100111111222121221212111212211212222212221112112122112121111122212212211122211111111111111111111111111111111111", "positions_angstrom": [[1.74, 3.276, 13.155], [4.407, 7.07, 10.163], [5.498, 1.942, 7.811], [3.43, 9.496, 9.852], [6.542, 2.414, 18.04], [9.959, 6.637, 11.052], [0.917, 7.186, 10.668], [4.142, 4.505, 9.991], [8.62, 5.064, 6.712], [3.021, 6.167, 8.018], [5.378, 2.712, 11.73], [5.312, 9.4, 11.646], [4.72, 8.66, 10.323], [9.857, 2.628, 11.429], [1.319, 8.399, 11.644], [0.974, 7.58, 17.399], [4.377, 1.74, 16.216], [2.45, 4.68, 5.809], [6.457, 4.384, 8.041], [3.416, 8.642, 6.273], [3.221, 0.674, 7.452], [8.302, 5.765, 9.246], [1.993, 8.897, 7.069], [6.089, 3.212, 6.989], [3.996, 9.437, 15.216], [8.752, 9.887, 7.334], [2.376, 6.126, 6.503], [6.188, 8.374, 7.824], [5.011, 3.895, 5.986], [3.769, 1.832, 9.946], [3.387, 5.912, 9.634], [8.018, 10.253, 13.806], [9.232, 0.253, 6.034], [8.919, 5.439, 10.733], [3.763, 8.6, 16.553], [0.744, 7.982, 7.595], [3.233, 3.182, 7.804], [9.786, 8.64, 7.506], [0.897, 7.843, 9.176], [7.53, 5.58, 7.828], [8.826, 3.444, 6.613], [0.48, 1.343, 7.652], [0.002, 1.269, 6.092], [3.533, 9.895, 5.242], [6.628, 0.714, 13.588], [3.462, 3.5, 6.205], [7.404, 2.807, 6.142], [4.726, 8.61, 7.206], [8.807, 0.345, 8.653], [3.287, 2.171, 5.298], [0.189, 2.44, 15.926], [3.953, 1.818, 8.353], [7.119, 6.172, 18.003], [2.821, 0.724, 5.845], [8.318, 2.237, 11.754], [9.991, 2.781, 5.685], [9.865, 4.092, 10.746], [9.069, 2.975, 8.155], [9.344, 1.707, 15.447], [6.768, 6.92, 7.406], [9.789, 1.638, 8.712], [0.836, 6.633, 6.665], [4.026, 3.184, 10.958], [7.237, 9.408, 7.16], [7.772, 9.01, 14.764], [10.404, 1.639, 10.191], [7.796, 5.244, 11.862], [3.229, 7.18, 5.592], [1.272, 0.677, 5.331], [2.023, 6.001, 10.503], [2.361, 7.726, 16.516], [6.08, 8.834, 9.369], [3.434, 5.929, 22.139], [8.52, 4.145, 20.236], [0.676, 5.603, 21.894], [9.878, 5.74, 25.779], [1.821, 5.746, 25.818], [7.39, 3.998, 24.01], [9.622, 10.435, 18.251], [0.673, 0.49, 25.399], [0.989, 0.336, 20.382], [9.916, 3.99, 23.822], [1.823, 9.24, 25.818], [8.744, 7.447, 20.262], [4.623, 5.752, 25.76], [10.046, 0.635, 21.741], [3.254, 9.245, 24.284], [2.017, 5.834, 20.414], [5.092, 6.329, 18.458], [2.709, 3.425, 11.816], [4.625, 2.251, 25.762], [3.712, 7.052, 19.865], [9.915, 7.492, 23.822], [4.664, 7.497, 23.802], [9.113, 4.217, 17.307], [10.187, 7.127, 16.493], [8.506, 5.748, 24.306], [6.134, 10.641, 19.849], [8.506, 2.248, 24.306], [0.674, 7.493, 25.401], [7.392, 7.5, 24.011], [5.914, 0.5, 25.394], [4.623, 9.249, 25.758], [2.168, 2.25, 20.406], [0.675, 3.992, 25.401], [2.135, 0.492, 24.0], [4.663, 3.995, 23.806], [3.171, 4.091, 20.241], [0.737, 2.362, 21.85], [6.003, 2.184, 21.497], [5.916, 3.999, 25.393], [8.721, 5.731, 22.198], [3.579, 9.236, 21.956], [7.063, 5.75, 25.823], [8.081, 9.101, 18.207], [2.138, 3.995, 24.004], [9.879, 9.248, 25.778], [7.433, 9.121, 20.378], [5.076, 7.638, 16.893], [1.825, 2.241, 25.818], [8.765, 2.179, 22.101], [5.916, 7.5, 25.391], [6.149, 9.214, 21.956], [3.596, 0.77, 20.078], [4.829, 7.529, 21.685], [0.354, 3.366, 17.981], [9.032, 9.239, 22.168], [3.255, 2.244, 24.286], [7.066, 2.251, 25.828], [7.388, 0.501, 24.012], [7.478, 5.846, 20.45], [7.063, 9.251, 25.824], [3.254, 5.747, 24.286], [4.915, 0.46, 21.639], [2.135, 7.495, 23.999], [8.506, 9.25, 24.305], [1.238, 7.846, 21.018], [0.713, 4.062, 19.888], [6.124, 5.941, 21.975], [4.662, 0.498, 23.805], [9.883, 2.242, 25.775], [9.914, 0.488, 23.819], [10.038, 7.378, 21.798], [9.985, 3.98, 21.645], [6.985, 3.79, 13.298], [2.392, 9.237, 19.792], [6.704, 0.525, 11.351], [9.796, 1.866, 18.778], [7.853, 5.776, 15.345], [3.665, 9.542, 17.892], [7.813, 7.63, 16.488], [4.309, 0.832, 14.311], [8.784, 10.658, 20.16], [4.864, 4.059, 21.59], [8.841, 0.68, 16.601], [7.612, 2.13, 19.929], [6.986, 4.085, 16.837], [8.181, 9.886, 12.187], [2.96, 0.449, 12.494], [1.322, 4.662, 16.756], [1.873, 10.374, 11.087], [3.452, 2.15, 22.138], [6.14, 7.548, 19.966], [0.511, 2.311, 12.514], [5.88, 4.77, 19.696], [9.303, 0.69, 14.144], [4.727, 0.976, 18.175], [10.158, 5.022, 15.401], [0.998, 4.588, 13.668], [0.648, 9.11, 18.02], [3.17, 3.574, 16.263], [8.34, 2.963, 14.974], [5.635, 3.82, 14.668], [1.317, 6.66, 18.686], [2.232, 2.408, 18.272], [4.74, 4.821, 17.231], [2.707, 2.585, 14.242]]}, "run_times": ["melt and quench of 2 cells with the learned potential PET-MAD, 64 runs (177 atoms): 2,506 to 5,642 s each on 4 vCPUs (AMD EPYC, Intel Xeon).", "r²SCAN relaxation in VASP, 128 runs (177 atoms): 2,319 to 20,330 s each on 16 vCPUs (AMD EPYC, Intel Xeon).", "HSE06 single point in VASP, 4 runs (177 atoms): 1,984 to 5,320 s each on 16 vCPUs (AMD EPYC)."]}